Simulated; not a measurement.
{"formula": "Sr2MnZn3Ge4", "space_group": "P-4m2", "property": "magnetic moments under pressure", "method": {"name": "r²SCAN, from cells of slightly less and more volume with the shape and atoms relaxed, at 0 K", "program": "dft", "known_error": "In our tests of r²SCAN on three strongly magnetic metals, the net moment's fall with pressure was within 12% of the measured one in two of them, but three times too small in YFe₂, and in 29 crystals whose d ln m/d ln V was 1 or more, another meta-GGA found no magnetic order in half, and typically differed by a factor of two in the rest."}, "notes": ["The remaining notes are on the crystal's structure and ground state.", "r²SCAN can give a metal moments that are too large, or that the real one lacks, and can choose the wrong order."], "values": {"log_moment_slope_with_log_volume": 0.22, "hydrostatic_bulk_modulus_GPa": 65.2}, "structure": {"cell": {"a": 4.373, "c": 10.657}, "sites": [["Sr", "2g", 0, 0.5, 0.2557], ["Mn", "1a", 0, 0, 0], ["Zn", "1b", 0.5, 0.5, 0], ["Zn", "2g", 0, 0.5, 0.6311], ["Ge", "1c", 0.5, 0.5, 0.5], ["Ge", "1d", 0, 0, 0.5], ["Ge", "2g", 0, 0.5, 0.8666]], "relaxed_in": "r²SCAN", "starting_structure": "a calculated one from the Alexandria database"}, "ground_state": {"method": "r²SCAN", "program": "dft", "energy_above_hull_meV_per_atom": 9, "magnetic_order": "antiferromagnetic"}, "notes_on_the_results": {"notes": ["With 2% less and more volume (steps of 0.02 in ln V), and the shape and atoms relaxed, in the same magnetic order, the pressure changes by +1.36 and −1.25 GPa, which is a bulk modulus of 65.2 GPa. Each 1% of volume changes a by 0.34% and c by 0.32%.", "The integral of the spin density's size, which is 0.49 μB per atom, changes by −0.44% when squeezed and by +0.43% when stretched, so d ln m/d ln V is 0.22."]}, "run_times": {"this_property": ["r²SCAN relaxation in a fixed cell, 5 runs (20 atoms, 256 k-points, spin-polarised): from 38 s (2 steps) to 95 s (3 steps) on 16 vCPUs, summing to 5.3 min."]}}